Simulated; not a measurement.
{"formula": "RbLiMnI4", "space_group": "I-4", "property": "orbital make-up of the electronic states", "method": {"name": "r²SCAN+U+rVV10 (U = 1.7 eV on Mn), with Löwdin's projections of the states", "program": "our DFT code", "known_error": "In our tests on eleven compounds of Cr to Ni, VASP's U, which acts on other orbitals than our DFT code's, gave the d states 1 to 9 points more of the valence edge, in one made the lowest empty state another band's, and moved the d states' centre up by up to 0.4 eV and the anion's p down by up to 0.6 in the five where those were compared, while another choice of orbitals often changes a share by 10 to 60% of itself."}, "notes": ["Our DFT code projects the states on free atoms' orbitals, made orthogonal by Löwdin's method, and our own script averages over energy, so counts and shares are approximate.", "A shell's centre is the mean energy of the middle 80% of its filled states, over all its element's atoms, and its marks are the means around their 10% and 90% points. Its count includes its share of the bonds, so a formally empty shell has one too.", "Energies are from the valence-band top, and states are counted down to −12 eV, or −17 for Rb 4p and I 5p. A shell may have gaps between its marks, so its centre is a mean and needn't be a level. Weight in a distant band can pull a mark far out, and the centre too.", "The U lowers the filled states of the shell that it acts on and raises the empty ones, so these figures depend on its size.", "The shares of the highest filled and the lowest empty state are means over any states that are degenerate with them. Those within 0.3 eV can differ, since a flatter band nearby can outweigh that state.", "The rest of the states lies in shells that aren't named, such as most elements' outer s, or in no orbital, as between the atoms. At the lowest empty state it is so large that the named shells are a poor description. Most metals' empty p shells aren't projected on, so their neighbours' counts and shares take in part of that weight.", "These states are calculated without spin–orbit coupling, which would split I 5p and Rb 4p.", "The remaining notes are on the crystal's structure and ground state.", "In our tests on five chlorides and bromides, the gap in r²SCAN with a U was up to 1.5 eV too narrow.", "With spin–orbit coupling a gap in r²SCAN+U+rVV10 is usually too narrow, so it needn't be nearer the real one than the gap without.", "r²SCAN+U+rVV10 can choose the wrong magnetic order, or give one to a crystal that really has none."], "values": {"filled_shells": {"Rb 4p": {"electrons_per_atom": 6.0, "centre_eV": -9.91, "lower_mark_eV": -10.0, "upper_mark_eV": -9.9}, "Mn 3d": {"electrons_per_atom": 5.3, "centre_eV": -3.78, "lower_mark_eV": -4.0, "upper_mark_eV": -1.8}, "I 5p": {"electrons_per_atom": 5.6, "centre_eV": -1.34, "lower_mark_eV": -2.7, "upper_mark_eV": -0.6}}, "shares_within_0.3_eV_of_the_valence_band_top_percent": {"I 5p": 85, "Mn 3d": 13, "the rest": 2}, "shares_within_0.3_eV_of_the_conduction_band_bottom_percent": {"Mn 3d": 85, "I 5p": 4, "the rest": 12}, "shares_of_the_highest_filled_state_percent": {"I 5p": 87, "Mn 3d": 12, "the rest": 2}, "shares_of_the_lowest_empty_state_percent": {"Mn 3d": 47, "I 5p": 6, "the rest": 47}}, "structure": {"cell": {"a": 7.898, "c": 9.207}, "sites": [["Rb", "2a", 0, 0, 0], ["Li", "2b", 0, 0, 0.5], ["Mn", "2c", 0, 0.5, 0.25], ["I", "8g", 0.1873, 0.2251, 0.3428]], "relaxed_in": "r²SCAN+U+rVV10 (U = 1.7 eV on Mn)", "starting_structure": "a calculated one from the Alexandria database"}, "ground_state": {"method": "r²SCAN+U+rVV10", "program": "our DFT code", "energy_above_hull_meV_per_atom": 57, "magnetic_order": "antiferromagnetic"}, "notes_on_the_results": {"notes": ["The highest energy at which Rb 4p holds most of the states is −9.85 eV, and the next band begins 5.75 eV above that.", "The remaining notes are on the crystal's structure and ground state.", "The spins lie 7.2 Å or more apart and hardly couple, so they would be paramagnetic at all but the lowest temperatures."]}, "run_times": {"this_property": ["Our DFT code, r²SCAN+U+rVV10 single point with density of states (14 atoms, 48 k-points, 320-point k-mesh for the density of states, spin-polarised): 2.4 min on 16 vCPUs (Intel Xeon)."]}}